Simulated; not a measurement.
{"formula": "K2TiMo3O12", "space_group": "R-3m", "property": "relaxed structure and formation energy", "method": {"name": "r²SCAN", "program": "dft", "known_error": "On oxides and halides in our tests, it missed measured formation enthalpies by 0.07 eV per atom and volumes by 1% on average. Its competing phases and elements may have used any of our builds. Put on one zero, their energies agreed within 0.13 meV per atom in nine of ten, but about one magnetic run in fifty ended in another state."}, "notes": ["The hull is built from a list of measured and predicted phases of these elements, in the same method. Most of those were relaxed by a learned potential and then loosely by DFT, which in a few left the potential's cell as it was.", "In our tests the cohesive energies of 22 transition metals missed by 0.4 eV per atom on average, and a compound carries its elements' errors in proportion.", "A label such as O1 counts that element's sites, in the structure's order.", "The formation energy is relative to bcc K, ω-Ti (lower in r²SCAN than its usual form), bcc Mo and O₂ molecules.", "Our list of phases has no other structure of this formula, so none was compared.", "The gap in r²SCAN is typically 20 to 30% too narrow, by our tests."], "values": {"formation_energy_eV_per_atom": -2.316, "energy_above_hull_meV_per_atom": 82, "cohesive_energy_eV_per_atom": 5.5, "band_gap_eV": 2.27, "gap_is_direct": false, "least_direct_gap_eV": 2.29, "density_g_per_cm3": 3.77, "volume_Å3_per_atom": 14.84, "magnetic_order": "none", "dimensions_of_bonding": 3, "is_polar": false, "nearest_neighbours_Å": {"Mo–O": 1.86, "Ti–O": 1.94, "K–O": 2.97}, "neighbours": {"K": "9 O (3 at 2.97, 3 at 3.19 and 3 at 3.49 Å) [6 more O at 3.77 Å]", "Ti": "6 O at 1.94 Å [TiO₆ octahedron]", "Mo": "6 O (2 at 1.86 and 4 at 1.92 Å) [MoO₆ octahedron]", "O1": "2 Mo at 1.92 Å (142° apart) and 2 K at 3.19 and 3.49 Å", "O2": "1 Mo at 1.86 Å, 1 Ti at 1.94 Å (Mo–O–Ti 142°) and 1 K at 2.97 Å"}, "shortest_distances_of_other_pairs_Å": {"Ti–Mo": 3.6, "Mo–Mo": 3.63, "K–Mo": 3.81}, "lowest_mixture_of_other_formulas": [{"formula": "K2Mo4O13", "space_group": "Pbca", "share_of_atoms": 0.528, "formation_energy_eV_per_atom": -2.191, "structure_is_from": "the Materials Project"}, {"formula": "K2Mo2O7", "space_group": "P-1", "share_of_atoms": 0.306, "formation_energy_eV_per_atom": -2.25, "structure_is_from": "the Materials Project"}, {"formula": "TiO2", "space_group": "I4_1/amd", "share_of_atoms": 0.167, "formation_energy_eV_per_atom": -3.326, "structure_is_from": "the Materials Project"}], "energy_above_that_mixture_meV_per_atom": 82}, "structure": {"cell": {"a": 7.263, "c": 17.538}, "sites": [["K", "6c", 0, 0, 0.3483], ["Ti", "3a", 0, 0, 0], ["Mo", "9d", 0.5, 0, 0.5], ["O", "18h", 0.1223, 0.8777, 0.1888], ["O", "18h", 0.125, 0.875, 0.9354]], "relaxed_in": "r²SCAN", "before_relaxation": {"source": "a calculated one from the Alexandria database", "space_group": "R-3m", "cell": {"a": 7.366, "c": 17.745}, "sites": [["K", "6c", 0, 0, 0.3556], ["Ti", "3a", 0, 0, 0], ["Mo", "9d", 0.5, 0, 0.5], ["O", "18h", 0.1234, 0.8766, 0.1893], ["O", "18h", 0.1246, 0.8754, 0.9357]]}}, "notes_on_the_results": {"notes": ["DFT reaches this structure both by itself and after a learned potential has taken the relaxation's first steps. No distortion of lower symmetry was looked for, except any that an order of spins or orbitals brings, so the crystal may be unstable against one.", "Through its 6 O, Ti shares corners with 6 Mo. Through its 6 O, Mo shares corners with 2 Ti and 4 Mo (Mo–O–Mo 142°). That count leaves out K.", "The TiO₂ in the mixture lies 14 meV per atom below its usual form, which is in space group P4_2/mnm (COD 9001681).", "No moments survive from a start with parallel spins.", "The band gap is indirect, from a point near k = (0.2, 0.4, 1) to Γ. The least direct gap lies at a point near k = (0.35, 0.35, 0). Here k is in the reciprocal axes of the conventional cell."]}, "run_times": {"relaxation_and_ground_state": ["The learned potential PET-MAD, first guess at the structure, which DFT may not use (18 atoms): 19 s on 4 vCPUs (AMD EPYC).", "r²SCAN single point, 3 runs (18 atoms): from 21 s (50 k-points, spin-polarised) to 25 s (175 k-points) on 4 vCPUs (Intel Xeon), summing to 68 s.", "r²SCAN relaxation, 2 runs (18 atoms): 15 s (3×3×3 k-mesh, 5 steps) and 23 s (50 k-points, 6 steps) on 4 vCPUs (Intel Xeon).", "r²SCAN single point with band energies, 2 runs (18 atoms, 50 k-points): 22 s (bands at 33 k-points) and 23 s (bands at 36 k-points) on 4 vCPUs (Intel Xeon).", "Together these used 11 vCPU-minutes."]}}